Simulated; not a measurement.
{"formula": "NaTl(SO4)2", "space_group": "C2/m", "property": "spin–orbit splittings at the band edges", "method": {"name": "r²SCAN with spin–orbit coupling", "program": "dft", "known_error": "In our tests on 11 semiconductors with no atom heavier than tellurium, r²SCAN's split-off energies were typically 5% under the measured ones (in Carrier and Wei, arXiv:cond-mat/0403409), while its gaps are usually too narrow, and its spin splittings have had only one test against measurement (Sakano et al., arXiv:1205.3005)."}, "notes": ["The bands, and so the gap, were made self-consistent with spin–orbit coupling, with no atom moved.", "The crystal has an inversion, which with time reversal keeps every level twofold, so no band's spins are split.", "Coordinates of k are in the reciprocal axes of the conventional cell.", "The remaining notes are on the crystal's structure and ground state.", "The gap in r²SCAN is typically 20 to 30% too narrow, by our tests."], "structure": {"cell": {"a": 8.247, "b": 5.374, "c": 7.325, "beta": 89.16}, "sites": [["Na", "2a", 0, 0, 0], ["Tl", "2c", 0, 0, 0.5], ["S", "4i", 0.3601, 0, 0.2688], ["O", "4i", 0.2618, 0, 0.1084], ["O", "4i", 0.2673, 0, 0.4449], ["O", "8j", 0.0323, 0.2741, 0.7312]], "relaxed_in": "r²SCAN", "starting_structure": "a calculated one, made by putting other elements into a structure from the Materials Project or the Crystallography Open Database and relaxing it with the learned potential PET-OMat"}, "values": {"r²SCAN_gap_without_the_coupling_eV": 2.58, "r²SCAN_gap_with_the_coupling_eV": 2.59, "valence_top_at": "zone-boundary point k = (1, 0, 0)", "conduction_bottom_at": "Γ", "valence_spin_splitting_meV": 0, "valence_spin_splitting_coefficient_α_eV_Å": 0, "conduction_spin_splitting_meV": 0, "conduction_spin_splitting_coefficient_α_eV_Å": 0}, "ground_state": {"method": "r²SCAN", "program": "dft", "energy_above_hull_meV_per_atom": 0, "magnetic_order": "none"}, "notes_on_the_results": {"notes": ["Without the coupling, neither edge is a threefold level that lies clear of the other bands, so no split-off energy is given."]}, "run_times": {"this_property": ["r²SCAN+SOC single point with band energies (12 atoms, 64 k-points, with a search for the band edges over many further k-points): 12 s on 16 vCPUs (Intel Xeon)."]}}